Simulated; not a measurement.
{"series": "Core levels after a step on several surfaces: first ZnEt₂ binds at X–H and loses Et as C₂H₆; and in this step the grafted group loses Et as C₂H₆ to another X–H", "what_changes": "the surface", "about": "These values are gathered from the members' own records, and the series may have further members that aren't given here. A pair of members is compared in the methods that have both. The methods disagree on it if two put it in opposite orders, each by more than any stated margin, and it's otherwise too close to tell if one is within that margin. Signs are counted likewise. A percentage is null where the mean size is within the margin. Agreement between methods doesn't show that they're right.", "quantities": [{"quantity": "Zn 2p3/2 binding energy from the clean face's vacuum level, in eV", "methods_and_checks": ["Plane-wave PAW DFT in VASP 6.6.1, as the difference of total energies with and without a core hole, corrected on a surface for the hole's periodic images. Each functional takes the same structure, which r²SCAN+rVV10 in our DFT code relaxed, mostly from a learned potential's proposal. Each element's binding energies are tied to one measured line, so the functionals' agreement on their size shows little, and it's their changes between members that test them. The runs have a frozen core, and on our test molecules r²SCAN's 2p shifts of Al, Si, P and S were on average 6 to 7% larger than all-electron PySCF's, by up to 0.6 eV, and some metals' were off by as large a share or more. A small shift whose initial- and final-state parts nearly cancel can be off by a larger one. A member with unlike atoms of an element gives the sort that its note names. Unless the quantity names an element, that atom can be of another element from one member to the next, as the one that binds comes first. Outside metals each face has its own zero, its vacuum level, so a change of binding energy between faces includes that of their potentials, and spectra wouldn't show it as it stands. Members can differ in their site and coverage, and their own records have the known errors."], "members": [{"member": "amorphous InGaZnO₄ with 6.9 OH per nm²", "note": "2p3/2 of Zn, bonded to 3 O of the surface; its sort is unchecked against measurements", "r²SCAN": 1027.26, "HSE06": 1027.45, "PBEsol": 1027.09}, {"member": "hydroxylated monoclinic HfO₂(-111), with 2.3 terminal OH and 2.3 bridging OH per nm²", "note": "2p3/2 of Zn, bonded to 2 O of the surface; its sort is unchecked against measurements", "r²SCAN": 1027.99, "HSE06": 1028.1, "PBEsol": 1027.85}, {"member": "hydroxylated rutile SnO₂(110), with 4.7 terminal OH and 4.7 bridging OH per nm²", "note": "2p3/2 of Zn, bonded to 5 O and Sn of the surface; its sort is unchecked against measurements", "r²SCAN": 1027.86, "HSE06": 1028.06, "PBEsol": 1027.57}, {"member": "hydroxylated α-Al₂O₃(0001), with 15.3 bridging OH per nm²", "note": "2p3/2 of Zn, bonded to 3 O of the surface; its sort is unchecked against measurements", "r²SCAN": 1025.78, "HSE06": 1025.85, "PBEsol": 1025.72}, {"member": "hydroxylated β-Ga₂O₃(010), with 5.8 terminal OH and 5.8 bridging OH per nm²", "note": "2p3/2 of Zn, bonded to 4 O of the surface; its sort is unchecked against measurements", "r²SCAN": 1027.03, "HSE06": 1027.2, "PBEsol": 1026.9}], "agreement": {"margin": 0.1, "all methods": {"on_each_member's_sign": {"agree": 5, "disagree": 0}, "on_each_pair's_order": {"agree": 9, "disagree": 0, "too_close_to_tell": 1}}, "HSE06 against r²SCAN": {"on_each_member's_sign": {"agree": 5, "disagree": 0}, "on_each_pair's_order": {"agree": 9, "disagree": 0, "too_close_to_tell": 1}, "mean_difference": 0.148, "mean_absolute_difference_as_percent_of_the_mean_size": 0.0, "mean_absolute_difference_in_changes_between_members_as_percent_of_their_mean_size": 6.5}, "PBEsol against r²SCAN": {"on_each_member's_sign": {"agree": 5, "disagree": 0}, "on_each_pair's_order": {"agree": 10, "disagree": 0}, "mean_difference": -0.158, "mean_absolute_difference_as_percent_of_the_mean_size": 0.0, "mean_absolute_difference_in_changes_between_members_as_percent_of_their_mean_size": 9.5}}}, {"quantity": "shift from the substrate's own line, of a surface atom that the species has changed, in eV", "methods_and_checks": ["Plane-wave PAW DFT in VASP 6.6.1, as the difference of total energies with and without a core hole, corrected on a surface for the hole's periodic images. Each functional takes the same structure, which r²SCAN+rVV10 in our DFT code relaxed, mostly from a learned potential's proposal. Each element's binding energies are tied to one measured line, so the functionals' agreement on their size shows little, and it's their changes between members that test them. The runs have a frozen core, and on our test molecules r²SCAN's 2p shifts of Al, Si, P and S were on average 6 to 7% larger than all-electron PySCF's, by up to 0.6 eV, and some metals' were off by as large a share or more. A small shift whose initial- and final-state parts nearly cancel can be off by a larger one. A member with unlike atoms of an element gives the sort that its note names. Unless the quantity names an element, that atom can be of another element from one member to the next, as the one that binds comes first. Outside metals each face has its own zero, its vacuum level, so a change of binding energy between faces includes that of their potentials, and spectra wouldn't show it as it stands. Members can differ in their site and coverage, and their own records have the known errors."], "members": [{"member": "amorphous InGaZnO₄ with 6.9 OH per nm²", "note": "1s of surface O bonded to H and In, and to Zn of the species; its sort is unchecked against measurements", "r²SCAN": 1.43, "HSE06": 1.43, "PBEsol": 1.34}, {"member": "hydroxylated monoclinic HfO₂(-111), with 2.3 terminal OH and 2.3 bridging OH per nm²", "note": "1s of surface O bonded to Hf, and to Zn of the species; its sort is unchecked against measurements", "r²SCAN": -0.65, "HSE06": -0.69, "PBEsol": -0.58}, {"member": "hydroxylated rutile SnO₂(110), with 4.7 terminal OH and 4.7 bridging OH per nm²", "note": "1s of surface O bonded to H and Sn, and to Zn of the species; its sort is unchecked against measurements", "r²SCAN": 1.31, "HSE06": 1.3, "PBEsol": 1.24}, {"member": "hydroxylated α-Al₂O₃(0001), with 15.3 bridging OH per nm²", "note": "1s of surface O bonded to 2 Al, and to Zn of the species; its sort is unchecked against measurements", "r²SCAN": -0.5, "HSE06": -0.49, "PBEsol": -0.42}, {"member": "hydroxylated β-Ga₂O₃(010), with 5.8 terminal OH and 5.8 bridging OH per nm²", "note": "1s of surface O bonded to H and Ga, and to Zn of the species; its sort is unchecked against measurements", "r²SCAN": 1.6, "HSE06": 1.6, "PBEsol": 1.52}], "agreement": {"margin": 0.1, "all methods": {"on_each_member's_sign": {"agree": 5, "disagree": 0}, "on_each_pair's_order": {"agree": 9, "disagree": 0, "too_close_to_tell": 1}}, "HSE06 against r²SCAN": {"on_each_member's_sign": {"agree": 5, "disagree": 0}, "on_each_pair's_order": {"agree": 10, "disagree": 0}, "mean_difference": -0.008, "mean_absolute_difference_as_percent_of_the_mean_size": 1.1, "mean_absolute_difference_in_changes_between_members_as_percent_of_their_mean_size": 1.7}, "PBEsol against r²SCAN": {"on_each_member's_sign": {"agree": 5, "disagree": 0}, "on_each_pair's_order": {"agree": 9, "disagree": 0, "too_close_to_tell": 1}, "mean_difference": -0.018, "mean_absolute_difference_as_percent_of_the_mean_size": 7.1, "mean_absolute_difference_in_changes_between_members_as_percent_of_their_mean_size": 7.6}}}]}